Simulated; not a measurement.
{"formula": "ZrVFe", "space_group": "Amm2", "property": "magnetic ground state among collinear orders", "method": {"name": "r²SCAN", "program": "dft", "known_error": "On metals of V to Ni other than oxides and halides in our tests, it told rightly whether a magnet has a net moment or is an antiferromagnet in 82 of 96, made strong magnets' net moments 14% too large on average, and gave moments to 13 of 22 that have no magnetic order. Its competing phases and elements may have used any of our builds. Put on one zero, their energies agreed within 0.13 meV per atom in nine of ten, but about one magnetic run in fifty ended in another state."}, "notes": ["The moments are spins alone, and a site's is that within a sphere whose radius is about 0.4 of its atom's shortest bond.", "A label such as Zr1 counts that element's sites, in the structure's order.", "r²SCAN puts the magnetic metals Cr, Fe and Co too low in energy beside many of their compounds, so one that has been made can seem unstable, most of all where that element is among its competing phases.", "Plain r²SCAN's moments in the antiferromagnetic metals that we tested were about right where the measured ones are large, but 1 to 2 μB too high where those are about 2 μB or less. Plain r²SCAN also gives moments, small or large, to many metals that have no magnetic order.", "r²SCAN's large moments on V made several metals' volumes over 5% too large in our tests."], "caution": "Some of these results are doubtful; see the notes after them.", "structure": {"cell": {"a": 8.398, "b": 5.122, "c": 8.799}, "sites": [["Zr", "4c", 0.1941, 0, 0], ["Zr", "4c", 0.314, 0, 0.3313], ["V", "2a", 0, 0, 0.4958], ["V", "2b", 0.5, 0, 0.8245], ["V", "4d", 0, 0.2475, 0.2491], ["Fe", "4c", 0.2516, 0, 0.663], ["Fe", "4e", 0.5, 0.2489, 0.0761]], "relaxed_in": "r²SCAN", "starting_structure": "a calculated one from the Alexandria database"}, "values": {"magnetic_order": "antiferromagnetic", "kind_of_order_is_decided_in_this_method": true, "net_moment_μB_per_formula_unit": 0.0, "site_moments_μB": {"Zr1": [0.3, -0.3], "Zr2": [0.33, -0.33], "V2": [1.61, -1.61], "Fe1": [2.33, -2.33], "Fe2": [2.54, -2.54]}, "list_of_orders": [{"order": "the ground state's order (spins opposed in all of the Fe1–V2 pairs at 2.51 Å, all of the Fe2–V2 pairs at 2.55 Å and none of the Fe1–Fe2 pairs at 2.55 Å)", "energy_meV_per_magnetic_atom": -2.9}, {"order": "spins opposed in all of the Fe1–V2 pairs at 2.51 Å, all of the Fe2–V2 pairs at 2.55 Å, none of the Fe1–Fe2 pairs at 2.55 Å and all of the Fe1–V1 pairs at 2.58 Å (0.6 to 1.6 μB on V)", "energy_meV_per_magnetic_atom": 0}, {"order": "spins opposed in all of the Fe1–V2 pairs at 2.51 Å, half of the Fe2–V2 pairs at 2.55 Å, none of the Fe1–Fe2 pairs at 2.55 Å and all of the Fe1–V1 pairs at 2.58 Å (0.2 to 0.9 μB on V)", "energy_meV_per_magnetic_atom": 34}]}, "ground_state": {"method": "r²SCAN", "program": "dft", "energy_above_hull_meV_per_atom": 10}, "notes_on_the_results": {"notes": ["By their coarse meshes of k-points, the list's energies can be several meV off.", "The crystal lies 10 meV per atom above another structure of this formula, one from Alexandria in space group Imma.", "Spins are opposed in all of the Fe1–V2 pairs at 2.52 Å and in all of the Fe2–V2 pairs at 2.54 Å.", "This is the lowest state found from 29 collinear starts. The list's distances and energies, per magnetic atom, are from rougher runs with fewer k-points, on the structure relaxed from parallel spins. With the two compared states relaxed and with the full k-points, this state lies 5.3 meV per magnetic atom below the state that parallel spins led to. Some spins of a parallel start turned over by themselves, so there is no relaxed parallel state to compare with. The list leaves out further states, from +47 up. The atoms that count as magnetic here are 1/4 of the V and all of the Fe."]}}